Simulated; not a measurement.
{"formula": "Tb(OH)3", "space_group": "P6_3/m", "property": "electronic permittivity and Born charges", "method": {"name": "HSE06 perturbation theory, with the ions held, on the structure from r²SCAN", "program": "our DFT code", "known_error": "In our tests of HSE06 on 19 crystals without moments, the electronic permittivity was typically 2% from the measured one, and at worst 35% too low, but no tested crystal was molecular or hydrogen-bonded or had 4f in the core."}, "notes": ["The indices and the reflectance, at normal incidence, hold well below the gap and above the vibrations, and the polarisability is by Clausius and Mossotti's relation. A single permittivity is a mean over directions, and the single index and the reflectance follow from the mean electronic permittivity. The principal indices are listed lowest first, and the birefringence is their spread.", "Tensors have x along a and y in the plane of a and b, and a Born tensor is that of the atom at its site's listed position, with a row for each direction of the field.", "The structure's stability wasn't tested in HSE06.", "The remaining notes are on the crystal's structure and ground state.", "Tb is calculated as trivalent, with its 4f electrons held in the core, so their moment and levels are left out. Its PAW file is pslibrary's, regenerated with an added f projector that was set by agreement with VASP.", "Tb's filled 4f level can really lie above the anions' bands, and narrow the gap greatly.", "The gap in r²SCAN is usually too narrow, unless a real 4f level lies inside it."], "values": {"electronic_permittivity": 3.03, "refractive_index": 1.74, "principal_refractive_indices": [1.724, 1.724, 1.774], "birefringence": 0.05, "reflectance_below_the_gap": 0.073, "electronic_polarisability_Å3_per_formula_unit": 5.85, "electronic_permittivity_tensor": [[2.97, 0, 0], [0, 2.97, 0], [0, 0, 3.15]], "born_charges_e": [{"site": "Tb", "mean": 3.62, "tensor": [[3.48, -0.01, 0], [0.01, 3.48, 0], [0, 0, 3.9]]}, {"site": "O", "mean": -1.58, "tensor": [[-1.11, -0.07, 0], [-0.05, -1.85, 0], [0, 0, -1.77]]}, {"site": "H", "mean": 0.37, "tensor": [[0.22, -0.04, 0], [-0.06, 0.42, 0], [0, 0, 0.47]]}]}, "structure": {"cell": {"a": 6.28, "c": 3.556}, "sites": [["Tb", "2c", "1/3", "2/3", 0.25], ["O", "6h", 0.3951, 0.0834, 0.25], ["H", "6h", 0.2761, 0.1373, 0.25]], "relaxed_in": "r²SCAN", "starting_structure": "a measured one from the Crystallography Open Database"}, "ground_state": {"method": "r²SCAN", "program": "our DFT code", "energy_above_hull_meV_per_atom": 0, "magnetic_order_without_4f_moments": "none"}, "notes_on_the_results": {"notes": ["The remaining notes are on the crystal's structure and ground state.", "Only estimates put some other structures of this formula higher, so one may still be lower. They rest partly on stored DFT results in VASP's r²SCAN, shifted by a fit to the scale of our DFT code's r²SCAN, and partly on a structure that a learned potential relaxed, and DFT didn't."]}, "run_times": {"this_property": ["Our DFT code, HSE06 single point (14 atoms, 36 k-points): 7 s on 16 vCPUs (AMD EPYC).", "Our DFT code, HSE06 DFPT permittivity and Born charges with their ground state (14 atoms, 36 k-points, 4×4×4 k-mesh for the field's response in a reduced basis, 128-point k-mesh for the sum of the electric susceptibility, 16-point k-mesh for the exact exchange in that response): 4.2 min on 16 vCPUs (AMD EPYC).", "Together these used 69 vCPU-minutes."]}}